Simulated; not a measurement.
{"formula": "Sn4Se3S", "space_group": "Pm", "property": "large polarons", "method": {"name": "r²SCAN+rVV10, by Fröhlich's model and Feynman's solution of it, from the band masses, the Born charges and the vibrations at Γ, with the response to a field in r²SCAN", "program": "dft", "known_error": "In our tests on six simple semiconductors and halides, the electrons' coupling lay within 20% of the value that follows from measurements in five (listed by Devreese, arXiv:cond-mat/0004497) and was half of it in CuCl (whose measured phonon we took from memory), and holes, edges of d or f bands and compounds of Pb, Bi or Po weren't tested."}, "notes": ["Spin–orbit coupling is left out. Where an edge is made of the levels of Sn or Se, other than s levels, it can change that carrier's mass severalfold, and the other values change with the mass.", "Masses are in electron masses, at the polar phonons' energy from each band edge, and α is the Fröhlich coupling. The model leaves out short-range forces, which can trap a carrier whatever its α.", "Here k is in the reciprocal vectors of the cell that is given."], "caution": "Some of these results are doubtful; see the notes after them.", "structure": {"cell": {"a": 4.559, "b": 4.079, "c": 11.425, "beta": 90.15}, "sites": [["Sn", "1a", 0, 0, 0], ["Sn", "1a", 0.2405, 0, 0.502], ["Sn", "1b", 0.4662, 0.5, 0.2595], ["Sn", "1b", 0.7451, 0.5, 0.7711], ["Se", "1a", 0.3438, 0, 0.7416], ["Se", "1a", 0.8715, 0, 0.2362], ["Se", "1b", 0.8398, 0.5, 0.5332], ["S", "1b", 0.3674, 0.5, 0.0335]], "relaxed_in": "r²SCAN+rVV10", "starting_structure": "a calculated one from the Open Quantum Materials Database"}, "values": {"electron_frohlich_coupling": 0.472, "electron_polaron_binding_meV": 11, "electron_polaron_mass_m_e": 0.26, "hole_frohlich_coupling": 0.564, "hole_polaron_binding_meV": 13, "hole_polaron_mass_m_e": 0.44, "mean_longitudinal_polar_phonon_meV": 24}, "ground_state": {"method": "r²SCAN+rVV10", "program": "dft", "energy_above_hull_meV_per_atom": 3, "magnetic_order": "none"}, "notes_on_the_results": {"notes": ["ε∞ is 14.45 and ε₀ is 30.1, and 1/ε∞ − 1/ε₀, as a mean over directions, is 0.0358. The longitudinal polar modes that screen most lie between 20 and 33 meV.", "Electrons, at a point near k = (0, 0.34, 0.01): the conductivity mass is 0.24, and α uses ⟨√m⟩² = 0.30. Summed over the polar modes, α is 0.47, and with a mean phonon of 24 meV the length √(ħ/2mω) is 23.2 Å. The polaron is bound by 11.3 meV, and its mass is 0.26. With the band's anisotropy, the coupling adds to the polaron's mass, to first order, as α = 0.53 would in a round band. By direction and band, the masses run from about 0.19 to 0.72 or more, so one mass stands for them only roughly.", "Holes, at a point near k = (0.46, 0, −0.17): the conductivity mass is 0.39, and α uses ⟨√m⟩² = 0.42. Summed over the polar modes, α is 0.56, and with a mean phonon of 24 meV the length √(ħ/2mω) is 19.5 Å. The polaron is bound by 13.5 meV, and its mass is 0.44. With the band's anisotropy, the coupling adds to the polaron's mass, to first order, as α = 0.67 would in a round band. By direction and band, the masses run from about 0.23 to 1.7 or more, so one mass stands for them only roughly.", "Each band within 0.12 eV of an edge is calculated out to 0.4 Å⁻¹ from it, and interpolated smoothly between the calculated directions. The conductivity mass is from the carriers' mean squared speed in those bands, by Boltzmann's weights. Their kT is set to two fifths of the phonons' energy, so that a parabolic band's current would be carried at that energy.", "For the coupling and the range of masses, a band is taken as a parabola in each direction, which understates α and the polaron's mass where it flattens further out. Where it doesn't reach the phonons' energy, the parabola is fitted where it comes nearest to that, and is rough. In the coupling, a split-off band counts by its Boltzmann factor at 300 K, or is left out if it's over 0.04 eV away and flat in some direction. A polaron's mass is the conductivity mass times the factor that Feynman's whole solution gives for the ellipsoid that best fits its band.", "With so narrow a calculated gap, ε∞ and a light band's mass can be far off, and the polarons' values with them.", "The remaining notes are on the crystal's structure and ground state.", "At its size, the gap in r²SCAN+rVV10 is typically 20 to 40% too narrow, by our tests, and can be under half the real one."]}, "run_times": {"this_property": ["r²SCAN+rVV10 finite-difference Γ-point phonons with their ground state (8 atoms, 100 k-points): 2.0 min on 16 vCPUs (Intel Xeon).", "r²SCAN DFPT permittivity and Born charges with their ground state (8 atoms, 100 k-points, 440-point k-mesh for the density and further k-points of its own for the field's response): 2.4 min on 16 vCPUs (AMD EPYC).", "r²SCAN+rVV10 single point with band energies, 2 runs (8 atoms, 100 k-points): 14 s (bands at 197 k-points) and 19 s (bands at 393 k-points) on 16 vCPUs (AMD EPYC).", "r²SCAN+rVV10 single point with band energies, 3 runs (8 atoms, 100 k-points): from 10 s (bands at 1 k-point) to 15 s (bands at 20 k-points) on 4 vCPUs (AMD EPYC), summing to 36 s.", "Together these used 82 vCPU-minutes."]}}